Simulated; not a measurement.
{"material": "amorphous Zr₀.₉Mg₀.₁O₁.₉ on GaN", "family": "amorphous insulators on GaN and silicon carbide", "design": {"channel": "GaN", "host": "Zr", "guest": "Mg", "share": 0.1, "nitrogen": 0}, "what": "one periodic stack of amorphous Zr₀.₉Mg₀.₁O₁.₉ and GaN(0001), with two interfaces", "formula": "Ga120Mg4Zr33H18N120O79", "method": "Quenched from the melt with the learned potential PET-MAD, and partly relaxed in r²SCAN with the channel's inner planes held. The barriers use this stack's line-up, HSE06 edges for the channel, and dielectric-dependent PBE0 edges for the vibrating glass. The channel is two mirrored halves, whose backs are capped with hydrogen and face each other across a gap.", "check_against_measurements": {"summary": "Barriers for holes were compared with 18 photoemission values from three groups, mostly of simple oxides on GaN. A change of insulator within one group's values was 0.63 eV off, against 1.03 eV for predicting no change, but among the metal oxides alone it was hardly better than predicting no change. Barriers for electrons failed the same check (1.6 eV off, no better than no change), and oxynitrides, the interface's own dipole and the other properties are unchecked.", "properties": {"barrier for holes": {"bar": "missed, with an error in a change of 0.63 eV, where 0.5 was allowed and predicting no change gives 1.03", "least_change_taken_as_resolved": "0.65 eV"}}, "failed": {"barrier for electrons": "an error in a change of 1.63 eV, against a bar of 0.50 and 1.60 for predicting no change"}}, "known_limit": "Against 12 measured cases on GaN and SiC, ten of this method's conduction edges were within about 0.8 eV, as often high as low. MgO's was about 3 eV too low, and that of an oxide of Al and Ti 1.5 eV too high. So a change in the barrier for electrons between insulators was no better than predicting none.", "caveats": ["By our own rule, a cell is partly crystallised if its cations' strongest Bragg peak is over half a perfect crystal's. Glassy ones have 0.15 to 0.4 of it, and some lie between.", "The hybrid's gaps of these glasses can miss those of real films by about 2 eV either way. Silica's is 9.9 eV against a measured 8.9 (Afanas'ev and Stesmans, 2000), and MgO's barriers on GaN are 2.3 eV for holes and 0.1 for electrons, against a measured 1.2 and 2.8 (Supardan and colleagues, 2019)."], "against_photoemission": "This very pair wasn't compared. In the check's ZrO₂ on GaN, the insulator's conduction edge over the channel's valence edge is 0.32 eV below one group's measured value, and the barrier for holes is 0.75 eV above one group's measured value. This design may miss by another amount.", "quench_ps": 13.8, "partly_crystallised": false, "strongest_bragg_peak_of_the_cations": 0.318, "barriers_ev": {"electrons": 1.084, "holes": 1.283}, "r2scan_gap_at_one_k_point_ev": 2.421, "largest_force_left_ev_angstrom": 0.078, "structure_from_learned_potential": {"lattice_angstrom": [[9.567, 5.524, 0.0], [-9.567, 5.524, 0.0], [0.0, 0.0, 44.355]], "sites_fractional": [["Ga", 0.0037, 0.5022, 0.6323], ["Ga", 0.1654, 0.83, 0.6335], ["Ga", 0.0035, 0.9975, 0.6322], ["Ga", 0.1608, 0.3293, 0.6335], ["Ga", 0.3347, 0.6637, 0.6312], ["Ga", 0.3301, 0.1704, 0.6315], ["Ga", 0.5044, 0.4989, 0.6341], ["Ga", 0.6639, 0.833, 0.6338], ["Ga", 0.497, 0.0014, 0.6325], ["Ga", 0.6652, 0.3322, 0.6319], ["Ga", 0.8345, 0.6672, 0.6328], ["Ga", 0.8313, 0.1649, 0.6312], ["N", 0.169, 0.6671, 0.6176], ["N", 0.3295, 0.9998, 0.6191], ["N", 0.1629, 0.1661, 0.6172], ["N", 0.3334, 0.4941, 0.6193], ["N", 0.4993, 0.8351, 0.6181], ["N", 0.5, 0.3338, 0.6174], ["N", 0.6684, 0.6694, 0.6188], ["N", 0.8342, 0.9974, 0.6194], ["N", 0.6647, 0.1655, 0.6176], ["N", 0.8348, 0.5002, 0.6188], ["N", 0.0005, 0.8302, 0.6179], ["N", 0.9971, 0.3328, 0.6179], ["Ga", 0.1669, 0.667, 0.5739], ["Ga", 0.3326, 0.9997, 0.5745], ["Ga", 0.1661, 0.1668, 0.5738], ["Ga", 0.3334, 0.4984, 0.5747], ["Ga", 0.5002, 0.8339, 0.5741], ["Ga", 0.5, 0.3338, 0.5739], ["Ga", 0.6669, 0.6671, 0.5746], ["Ga", 0.8334, 0.9992, 0.5745], ["Ga", 0.6662, 0.1666, 0.5738], ["Ga", 0.8337, 0.5001, 0.5743], ["Ga", 0.0002, 0.8327, 0.5741], ["Ga", 0.0, 0.3335, 0.5741], ["N", 0.0, 0.5, 0.5596], ["N", 0.1667, 0.8333, 0.5596], ["N", 0.0, 0.0, 0.5596], ["N", 0.1667, 0.3333, 0.5596], ["N", 0.3333, 0.6667, 0.5596], ["N", 0.3333, 0.1667, 0.5596], ["N", 0.5, 0.5, 0.5596], ["N", 0.6667, 0.8333, 0.5596], ["N", 0.5, 0.0, 0.5596], ["N", 0.6667, 0.3333, 0.5596], ["N", 0.8333, 0.6667, 0.5596], ["N", 0.8333, 0.1667, 0.5596], ["Ga", 0.0, 0.5, 0.5155], ["Ga", 0.1667, 0.8333, 0.5155], ["Ga", 0.0, 0.0, 0.5155], ["Ga", 0.1667, 0.3333, 0.5155], ["Ga", 0.3333, 0.6667, 0.5155], ["Ga", 0.3333, 0.1667, 0.5155], ["Ga", 0.5, 0.5, 0.5155], ["Ga", 0.6667, 0.8333, 0.5155], ["Ga", 0.5, 0.0, 0.5155], ["Ga", 0.6667, 0.3333, 0.5155], ["Ga", 0.8333, 0.6667, 0.5155], ["Ga", 0.8333, 0.1667, 0.5155], ["N", 0.1667, 0.6667, 0.501], ["N", 0.3333, 1.0, 0.501], ["N", 0.1667, 0.1667, 0.501], ["N", 0.3333, 0.5, 0.501], ["N", 0.5, 0.8333, 0.501], ["N", 0.5, 0.3333, 0.501], ["N", 0.6667, 0.6667, 0.501], ["N", 0.8333, 1.0, 0.501], ["N", 0.6667, 0.1667, 0.501], ["N", 0.8333, 0.5, 0.501], ["N", 0.0, 0.8333, 0.501], ["N", 1.0, 0.3333, 0.501], ["Ga", 0.1667, 0.6667, 0.4569], ["Ga", 0.3333, 1.0, 0.4569], ["Ga", 0.1667, 0.1667, 0.4569], ["Ga", 0.3333, 0.5, 0.4569], ["Ga", 0.5, 0.8333, 0.4569], ["Ga", 0.5, 0.3333, 0.4569], ["Ga", 0.6667, 0.6667, 0.4569], ["Ga", 0.8333, 1.0, 0.4569], ["Ga", 0.6667, 0.1667, 0.4569], ["Ga", 0.8333, 0.5, 0.4569], ["Ga", 0.0, 0.8333, 0.4569], ["Ga", 1.0, 0.3333, 0.4569], ["N", 0.0, 0.5, 0.4425], ["N", 0.1667, 0.8333, 0.4425], ["N", 0.0, 0.0, 0.4425], ["N", 0.1667, 0.3333, 0.4425], ["N", 0.3333, 0.6667, 0.4425], ["N", 0.3333, 0.1667, 0.4425], ["N", 0.5, 0.5, 0.4425], ["N", 0.6667, 0.8333, 0.4425], ["N", 0.5, 0.0, 0.4425], ["N", 0.6667, 0.3333, 0.4425], ["N", 0.8333, 0.6667, 0.4425], ["N", 0.8333, 0.1667, 0.4425], ["Ga", 0.0, 0.5, 0.3983], ["Ga", 0.1667, 0.8333, 0.3983], ["Ga", 0.0, 0.0, 0.3983], ["Ga", 0.1667, 0.3333, 0.3983], ["Ga", 0.3333, 0.6667, 0.3983], ["Ga", 0.3333, 0.1667, 0.3983], ["Ga", 0.5, 0.5, 0.3983], ["Ga", 0.6667, 0.8333, 0.3983], ["Ga", 0.5, 0.0, 0.3983], ["Ga", 0.6667, 0.3333, 0.3983], ["Ga", 0.8333, 0.6667, 0.3983], ["Ga", 0.8333, 0.1667, 0.3983], ["N", 0.1667, 0.6667, 0.3839], ["N", 0.3333, 1.0, 0.3839], ["N", 0.1667, 0.1667, 0.3839], ["N", 0.3333, 0.5, 0.3839], ["N", 0.5, 0.8333, 0.3839], ["N", 0.5, 0.3333, 0.3839], ["N", 0.6667, 0.6667, 0.3839], ["N", 0.8333, 1.0, 0.3839], ["N", 0.6667, 0.1667, 0.3839], ["N", 0.8333, 0.5, 0.3839], ["N", 0.0, 0.8333, 0.3839], ["N", 1.0, 0.3333, 0.3839], ["H", 0.3333, 1.0, 0.3609], ["H", 0.1667, 0.1667, 0.3609], ["H", 0.3333, 0.5, 0.3609], ["H", 0.5, 0.8333, 0.3609], ["H", 0.6667, 0.6667, 0.3609], ["H", 0.6667, 0.1667, 0.3609], ["H", 0.8333, 0.5, 0.3609], ["H", 0.0, 0.8333, 0.3609], ["H", 1.0, 0.3333, 0.3609], ["Ga", 0.0044, 0.5009, 0.0005], ["Ga", 0.1729, 0.8339, 0.9987], ["Ga", 0.0056, 0.0038, 0.0002], ["Ga", 0.1677, 0.3324, 0.9988], ["Ga", 0.3333, 0.6638, 0.0013], ["Ga", 0.3386, 0.1687, 0.9996], ["Ga", 0.5015, 0.5005, 0.9993], ["Ga", 0.6709, 0.8361, 0.0001], ["Ga", 0.5022, 0.9997, 0.0005], ["Ga", 0.6713, 0.3351, 0.0007], ["Ga", 0.8374, 0.6685, 0.0019], ["Ga", 0.8365, 0.1698, 0.0001], ["N", 0.1689, 0.6674, 0.015], ["N", 0.337, 0.002, 0.0144], ["N", 0.1715, 0.1691, 0.014], ["N", 0.3338, 0.4973, 0.0143], ["N", 0.5023, 0.8323, 0.0143], ["N", 0.5043, 0.3355, 0.0143], ["N", 0.6681, 0.667, 0.0142], ["N", 0.8382, 0.0038, 0.0145], ["N", 0.6685, 0.1671, 0.0145], ["N", 0.8365, 0.5015, 0.015], ["N", 0.0063, 0.8362, 0.014], ["N", 0.0037, 0.3339, 0.0145], ["Ga", 0.1668, 0.667, 0.0586], ["Ga", 0.3336, 0.0003, 0.0583], ["Ga", 0.1675, 0.1674, 0.0582], ["Ga", 0.3331, 0.4991, 0.0583], ["Ga", 0.5004, 0.8332, 0.0584], ["Ga", 0.5004, 0.3336, 0.0583], ["Ga", 0.6663, 0.6664, 0.0584], ["Ga", 0.8342, 0.0008, 0.0584], ["Ga", 0.667, 0.1667, 0.0585], ["Ga", 0.8338, 0.5, 0.0588], ["Ga", 0.0016, 0.8341, 0.0583], ["Ga", 0.0008, 0.3334, 0.0584], ["N", 0.0, 0.5, 0.073], ["N", 0.1667, 0.8333, 0.073], ["N", 0.0, 0.0, 0.073], ["N", 0.1667, 0.3333, 0.073], ["N", 0.3333, 0.6667, 0.073], ["N", 0.3333, 0.1667, 0.073], ["N", 0.5, 0.5, 0.073], ["N", 0.6667, 0.8333, 0.073], ["N", 0.5, 0.0, 0.073], ["N", 0.6667, 0.3333, 0.073], ["N", 0.8333, 0.6667, 0.073], ["N", 0.8333, 0.1667, 0.073], ["Ga", 0.0, 0.5, 0.1171], ["Ga", 0.1667, 0.8333, 0.1171], ["Ga", 0.0, 0.0, 0.1171], ["Ga", 0.1667, 0.3333, 0.1171], ["Ga", 0.3333, 0.6667, 0.1171], ["Ga", 0.3333, 0.1667, 0.1171], ["Ga", 0.5, 0.5, 0.1171], ["Ga", 0.6667, 0.8333, 0.1171], ["Ga", 0.5, 0.0, 0.1171], ["Ga", 0.6667, 0.3333, 0.1171], ["Ga", 0.8333, 0.6667, 0.1171], ["Ga", 0.8333, 0.1667, 0.1171], ["N", 0.1667, 0.6667, 0.1315], ["N", 0.3333, 1.0, 0.1315], ["N", 0.1667, 0.1667, 0.1315], ["N", 0.3333, 0.5, 0.1315], ["N", 0.5, 0.8333, 0.1315], ["N", 0.5, 0.3333, 0.1315], ["N", 0.6667, 0.6667, 0.1315], ["N", 0.8333, 1.0, 0.1315], ["N", 0.6667, 0.1667, 0.1315], ["N", 0.8333, 0.5, 0.1315], ["N", 0.0, 0.8333, 0.1315], ["N", 1.0, 0.3333, 0.1315], ["Ga", 0.1667, 0.6667, 0.1757], ["Ga", 0.3333, 1.0, 0.1757], ["Ga", 0.1667, 0.1667, 0.1757], ["Ga", 0.3333, 0.5, 0.1757], ["Ga", 0.5, 0.8333, 0.1757], ["Ga", 0.5, 0.3333, 0.1757], ["Ga", 0.6667, 0.6667, 0.1757], ["Ga", 0.8333, 1.0, 0.1757], ["Ga", 0.6667, 0.1667, 0.1757], ["Ga", 0.8333, 0.5, 0.1757], ["Ga", 0.0, 0.8333, 0.1757], ["Ga", 1.0, 0.3333, 0.1757], ["N", 0.0, 0.5, 0.1901], ["N", 0.1667, 0.8333, 0.1901], ["N", 0.0, 0.0, 0.1901], ["N", 0.1667, 0.3333, 0.1901], ["N", 0.3333, 0.6667, 0.1901], ["N", 0.3333, 0.1667, 0.1901], ["N", 0.5, 0.5, 0.1901], ["N", 0.6667, 0.8333, 0.1901], ["N", 0.5, 0.0, 0.1901], ["N", 0.6667, 0.3333, 0.1901], ["N", 0.8333, 0.6667, 0.1901], ["N", 0.8333, 0.1667, 0.1901], ["Ga", 0.0, 0.5, 0.2342], ["Ga", 0.1667, 0.8333, 0.2342], ["Ga", 0.0, 0.0, 0.2342], ["Ga", 0.1667, 0.3333, 0.2342], ["Ga", 0.3333, 0.6667, 0.2342], ["Ga", 0.3333, 0.1667, 0.2342], ["Ga", 0.5, 0.5, 0.2342], ["Ga", 0.6667, 0.8333, 0.2342], ["Ga", 0.5, 0.0, 0.2342], ["Ga", 0.6667, 0.3333, 0.2342], ["Ga", 0.8333, 0.6667, 0.2342], ["Ga", 0.8333, 0.1667, 0.2342], ["N", 0.1667, 0.6667, 0.2486], ["N", 0.3333, 1.0, 0.2486], ["N", 0.1667, 0.1667, 0.2486], ["N", 0.3333, 0.5, 0.2486], ["N", 0.5, 0.8333, 0.2486], ["N", 0.5, 0.3333, 0.2486], ["N", 0.6667, 0.6667, 0.2486], ["N", 0.8333, 1.0, 0.2486], ["N", 0.6667, 0.1667, 0.2486], ["N", 0.8333, 0.5, 0.2486], ["N", 0.0, 0.8333, 0.2486], ["N", 1.0, 0.3333, 0.2486], ["H", 0.3333, 1.0, 0.2716], ["H", 0.1667, 0.1667, 0.2716], ["H", 0.3333, 0.5, 0.2716], ["H", 0.5, 0.8333, 0.2716], ["H", 0.6667, 0.6667, 0.2716], ["H", 0.6667, 0.1667, 0.2716], ["H", 0.8333, 0.5, 0.2716], ["H", 0.0, 0.8333, 0.2716], ["H", 1.0, 0.3333, 0.2716], ["Zr", 0.9464, 0.3272, 0.7014], ["Zr", 0.4344, 0.3243, 0.7536], ["O", 0.7791, 0.159, 0.7295], ["O", 0.4966, 0.0031, 0.7379], ["Zr", 0.9918, 0.2826, 0.9247], ["O", 0.6395, 0.8404, 0.6756], ["Zr", 0.2243, 0.6548, 0.8148], ["Zr", 0.1905, 0.1177, 0.9257], ["Zr", 0.5108, 0.8404, 0.7629], ["O", 0.1653, 0.9518, 0.7902], ["O", 0.3477, 0.1807, 0.958], ["O", 0.7351, 0.9148, 0.8461], ["O", 0.0363, 0.9828, 0.6733], ["O", 0.3966, 0.7202, 0.7278], ["O", 0.0233, 0.936, 0.9041], ["O", 0.3002, 0.3409, 0.8374], ["Zr", 0.2062, 0.6656, 0.701], ["O", 0.5267, 0.9566, 0.8458], ["O", 0.5503, 0.7043, 0.7876], ["O", 0.5144, 0.9892, 0.9586], ["O", 0.2892, 0.0284, 0.9028], ["O", 0.3383, 0.6542, 0.6727], ["O", 0.5009, 0.0219, 0.675], ["O", 0.7583, 0.37, 0.7842], ["O", 0.846, 0.6678, 0.7343], ["O", 0.432, 0.1576, 0.7815], ["Zr", 0.9078, 0.5402, 0.7621], ["O", 0.0769, 0.0771, 0.8315], ["Zr", 0.2963, 0.1533, 0.8175], ["O", 0.2628, 0.4959, 0.7947], ["O", 0.1239, 0.7108, 0.8444], ["O", 0.8449, 0.5035, 0.8521], ["O", 0.7069, 0.8519, 0.9595], ["Zr", 0.9162, 0.0068, 0.8729], ["Zr", 0.172, 0.3771, 0.7566], ["O", 0.5713, 0.2099, 0.9056], ["Zr", 0.4568, 0.5318, 0.8224], ["O", 0.8492, 0.8934, 0.7833], ["Zr", 0.6446, 0.0006, 0.6985], ["O", 0.6823, 0.5088, 0.9105], ["O", 0.1504, 0.4635, 0.9054], ["Mg", 0.7847, 0.6371, 0.8741], ["O", 0.8095, 0.1576, 0.6733], ["Mg", 0.4694, 0.1714, 0.6939], ["O", 0.6241, 0.5566, 0.8445], ["O", 0.0172, 0.006, 0.9579], ["O", 0.3294, 0.6499, 0.9594], ["Mg", 0.6488, 0.1971, 0.7566], ["O", 0.8496, 0.6775, 0.9594], ["O", 0.9195, 0.1768, 0.8467], ["Zr", 0.4783, 0.0955, 0.8666], ["Mg", 0.4956, 0.6495, 0.6978], ["Zr", 0.1024, 0.2897, 0.8243], ["O", 0.8054, 0.0872, 0.9039], ["Zr", 0.2997, 0.9656, 0.7564], ["O", 0.5471, 0.5245, 0.6749], ["Zr", 0.6635, 0.1145, 0.9281], ["O", 0.1514, 0.7987, 0.6756], ["O", 0.3242, 0.1921, 0.6724], ["O", 0.6781, 0.3456, 0.9583], ["O", 0.0009, 0.9797, 0.7292], ["O", 0.2808, 0.9961, 0.8465], ["Zr", 0.7227, 0.0787, 0.827], ["O", 0.6502, 0.3345, 0.6731], ["Zr", 0.8565, 0.5162, 0.934], ["Zr", 0.9786, 0.863, 0.8094], ["O", 0.4151, 0.6724, 0.8429], ["Zr", 0.0386, 0.537, 0.8764], ["O", 0.0348, 0.5038, 0.6739], ["O", 0.8574, 0.4383, 0.722], ["O", 0.6898, 0.8841, 0.7357], ["O", 0.4834, 0.4866, 0.9576], ["O", 0.0739, 0.5803, 0.7843], ["Zr", 0.6854, 0.4041, 0.8258], ["O", 0.5135, 0.9448, 0.9017], ["O", 0.2175, 0.7397, 0.897], ["O", 0.5571, 0.466, 0.7886], ["O", 0.7502, 0.8113, 0.895], ["O", 0.9438, 0.8238, 0.8532], ["O", 0.8472, 0.6555, 0.7929], ["O", 0.6793, 0.2214, 0.8428], ["O", 0.299, 0.1073, 0.7275], ["Zr", 0.3442, 0.8118, 0.9334], ["O", 0.4451, 0.6758, 0.9068], ["Zr", 0.699, 0.6762, 0.7668], ["O", 0.2535, 0.2569, 0.7817], ["Zr", 0.522, 0.3489, 0.9301], ["O", 0.5763, 0.305, 0.7287], ["O", 0.1049, 0.4639, 0.8418], ["Zr", 0.0022, 0.8199, 0.7036], ["O", 0.3455, 0.3283, 0.9105], ["O", 0.0682, 0.1783, 0.9001], ["O", 0.9606, 0.6603, 0.9], ["O", 0.1441, 0.7883, 0.7322], ["O", 0.6866, 0.0403, 0.7829], ["Zr", 0.8438, 0.8343, 0.9364], ["Zr", 0.8756, 0.053, 0.7528], ["O", 0.113, 0.2884, 0.6739], ["Zr", 0.1343, 0.8562, 0.8793], ["O", 0.9973, 0.2333, 0.7834], ["Zr", 0.3296, 0.4975, 0.9288], ["O", 0.3456, 0.8267, 0.7861], ["O", 0.8334, 0.1886, 0.9584], ["O", 0.8852, 0.3779, 0.9058], ["O", 0.2131, 0.8367, 0.9586], ["O", 0.5754, 0.5526, 0.7325], ["O", 0.4793, 0.2557, 0.8418], ["O", 0.9921, 0.4957, 0.9596], ["O", 0.0274, 0.2188, 0.7267], ["Zr", 0.5558, 0.8136, 0.8739], ["O", 0.1188, 0.4884, 0.728], ["Zr", 0.1607, 0.1624, 0.7003], ["Zr", 0.6909, 0.4968, 0.7008], ["O", 0.3003, 0.3566, 0.727], ["O", 0.1571, 0.3269, 0.9561], ["O", 0.8478, 0.6688, 0.6756]]}, "structure_after_r2scan": {"lattice_angstrom": [[9.567, 5.524, 0.0], [-9.567, 5.524, 0.0], [0.0, 0.0, 44.355]], "sites_fractional": [["Ga", 0.0033, 0.5015, 0.6323], ["Ga", 0.1647, 0.8293, 0.6335], ["Ga", 0.0035, 0.9973, 0.6322], ["Ga", 0.1604, 0.3287, 0.6336], ["Ga", 0.3339, 0.6637, 0.6313], ["Ga", 0.3299, 0.1705, 0.6316], ["Ga", 0.5036, 0.4986, 0.6338], ["Ga", 0.6636, 0.833, 0.6339], ["Ga", 0.4969, 0.0012, 0.6325], ["Ga", 0.6652, 0.3324, 0.6319], ["Ga", 0.8341, 0.6672, 0.6326], ["Ga", 0.8311, 0.1649, 0.6313], ["N", 0.1685, 0.6665, 0.6176], ["N", 0.3293, 0.9996, 0.6191], ["N", 0.1628, 0.1658, 0.6171], ["N", 0.3328, 0.4943, 0.6192], ["N", 0.499, 0.8349, 0.6181], ["N", 0.4999, 0.3337, 0.6173], ["N", 0.668, 0.6693, 0.6187], ["N", 0.834, 0.9974, 0.6194], ["N", 0.6645, 0.1656, 0.6176], ["N", 0.8348, 0.5003, 0.6187], ["N", 0.0004, 0.8301, 0.6178], ["N", 0.9971, 0.3324, 0.6178], ["Ga", 0.1669, 0.667, 0.5739], ["Ga", 0.3325, 0.9997, 0.5746], ["Ga", 0.1661, 0.1669, 0.5738], ["Ga", 0.3333, 0.4984, 0.5747], ["Ga", 0.5002, 0.8339, 0.5742], ["Ga", 0.5, 0.3338, 0.5739], ["Ga", 0.6669, 0.6672, 0.5746], ["Ga", 0.8334, 0.9992, 0.5746], ["Ga", 0.6662, 0.1667, 0.5739], ["Ga", 0.8338, 0.5002, 0.5744], ["Ga", 0.0002, 0.8328, 0.5741], ["Ga", 0.0, 0.3334, 0.574], ["N", 0.0, 0.5, 0.5596], ["N", 0.1667, 0.8333, 0.5596], ["N", 0.0, 0.0, 0.5596], ["N", 0.1667, 0.3333, 0.5596], ["N", 0.3333, 0.6667, 0.5596], ["N", 0.3333, 0.1667, 0.5596], ["N", 0.5, 0.5, 0.5596], ["N", 0.6667, 0.8333, 0.5596], ["N", 0.5, 0.0, 0.5596], ["N", 0.6667, 0.3333, 0.5596], ["N", 0.8333, 0.6667, 0.5596], ["N", 0.8333, 0.1667, 0.5596], ["Ga", 0.0, 0.5, 0.5155], ["Ga", 0.1667, 0.8333, 0.5155], ["Ga", 0.0, 0.0, 0.5155], ["Ga", 0.1667, 0.3333, 0.5155], ["Ga", 0.3333, 0.6667, 0.5155], ["Ga", 0.3333, 0.1667, 0.5155], ["Ga", 0.5, 0.5, 0.5155], ["Ga", 0.6667, 0.8333, 0.5155], ["Ga", 0.5, 0.0, 0.5155], ["Ga", 0.6667, 0.3333, 0.5155], ["Ga", 0.8333, 0.6667, 0.5155], ["Ga", 0.8333, 0.1667, 0.5155], ["N", 0.1667, 0.6667, 0.501], ["N", 0.3333, 1.0, 0.501], ["N", 0.1667, 0.1667, 0.501], ["N", 0.3333, 0.5, 0.501], ["N", 0.5, 0.8333, 0.501], ["N", 0.5, 0.3333, 0.501], ["N", 0.6667, 0.6667, 0.501], ["N", 0.8333, 1.0, 0.501], ["N", 0.6667, 0.1667, 0.501], ["N", 0.8333, 0.5, 0.501], ["N", 0.0, 0.8333, 0.501], ["N", 1.0, 0.3333, 0.501], ["Ga", 0.1667, 0.6667, 0.4569], ["Ga", 0.3333, 1.0, 0.4569], ["Ga", 0.1667, 0.1667, 0.4569], ["Ga", 0.3333, 0.5, 0.4569], ["Ga", 0.5, 0.8333, 0.4569], ["Ga", 0.5, 0.3333, 0.4569], ["Ga", 0.6667, 0.6667, 0.4569], ["Ga", 0.8333, 1.0, 0.4569], ["Ga", 0.6667, 0.1667, 0.4569], ["Ga", 0.8333, 0.5, 0.4569], ["Ga", 0.0, 0.8333, 0.4569], ["Ga", 1.0, 0.3333, 0.4569], ["N", 0.0, 0.5, 0.4425], ["N", 0.1667, 0.8333, 0.4425], ["N", 0.0, 0.0, 0.4425], ["N", 0.1667, 0.3333, 0.4425], ["N", 0.3333, 0.6667, 0.4425], ["N", 0.3333, 0.1667, 0.4425], ["N", 0.5, 0.5, 0.4425], ["N", 0.6667, 0.8333, 0.4425], ["N", 0.5, 0.0, 0.4425], ["N", 0.6667, 0.3333, 0.4425], ["N", 0.8333, 0.6667, 0.4425], ["N", 0.8333, 0.1667, 0.4425], ["Ga", 0.0, 0.5, 0.3983], ["Ga", 0.1667, 0.8333, 0.3983], ["Ga", 0.0, 0.0, 0.3983], ["Ga", 0.1667, 0.3333, 0.3983], ["Ga", 0.3333, 0.6667, 0.3983], ["Ga", 0.3333, 0.1667, 0.3983], ["Ga", 0.5, 0.5, 0.3983], ["Ga", 0.6667, 0.8333, 0.3983], ["Ga", 0.5, 0.0, 0.3983], ["Ga", 0.6667, 0.3333, 0.3983], ["Ga", 0.8333, 0.6667, 0.3983], ["Ga", 0.8333, 0.1667, 0.3983], ["N", 0.1667, 0.6667, 0.3839], ["N", 0.3333, 1.0, 0.3839], ["N", 0.1667, 0.1667, 0.3839], ["N", 0.3333, 0.5, 0.3839], ["N", 0.5, 0.8333, 0.3839], ["N", 0.5, 0.3333, 0.3839], ["N", 0.6667, 0.6667, 0.3839], ["N", 0.8333, 1.0, 0.3839], ["N", 0.6667, 0.1667, 0.3839], ["N", 0.8333, 0.5, 0.3839], ["N", 0.0, 0.8333, 0.3839], ["N", 1.0, 0.3333, 0.3839], ["H", 0.3333, 1.0, 0.3609], ["H", 0.1667, 0.1667, 0.3609], ["H", 0.3333, 0.5, 0.3609], ["H", 0.5, 0.8333, 0.3609], ["H", 0.6667, 0.6667, 0.3609], ["H", 0.6667, 0.1667, 0.3609], ["H", 0.8333, 0.5, 0.3609], ["H", 0.0, 0.8333, 0.3609], ["H", 1.0, 0.3333, 0.3609], ["Ga", 0.0016, 0.5006, 0.0], ["Ga", 0.1704, 0.8342, 0.9988], ["Ga", 0.0029, 0.0037, 0.0002], ["Ga", 0.1646, 0.3322, 0.9987], ["Ga", 0.3309, 0.664, 0.0012], ["Ga", 0.3355, 0.1683, 0.9996], ["Ga", 0.4988, 0.5007, 0.9993], ["Ga", 0.6685, 0.836, 0.0002], ["Ga", 0.4998, 0.9996, 0.0005], ["Ga", 0.6683, 0.3351, 0.0007], ["Ga", 0.8352, 0.6689, 0.0019], ["Ga", 0.8336, 0.1698, 1.0], ["N", 0.1663, 0.667, 0.0149], ["N", 0.335, 0.0022, 0.0144], ["N", 0.169, 0.1693, 0.014], ["N", 0.3312, 0.4973, 0.0142], ["N", 0.5, 0.8322, 0.0143], ["N", 0.5015, 0.3356, 0.0142], ["N", 0.6659, 0.6668, 0.0143], ["N", 0.8359, 0.0041, 0.0144], ["N", 0.6661, 0.1673, 0.0145], ["N", 0.8344, 0.5014, 0.0149], ["N", 0.0042, 0.8365, 0.0141], ["N", 0.001, 0.3338, 0.0144], ["Ga", 0.1664, 0.6669, 0.0585], ["Ga", 0.3334, 0.0003, 0.0582], ["Ga", 0.1672, 0.1675, 0.0582], ["Ga", 0.3328, 0.4991, 0.0583], ["Ga", 0.5001, 0.8332, 0.0584], ["Ga", 0.5001, 0.3336, 0.0582], ["Ga", 0.6661, 0.6664, 0.0584], ["Ga", 0.834, 0.0009, 0.0584], ["Ga", 0.6667, 0.1667, 0.0585], ["Ga", 0.8336, 0.5, 0.0587], ["Ga", 0.0014, 0.8342, 0.0583], ["Ga", 0.0005, 0.3334, 0.0583], ["N", 0.0, 0.5, 0.073], ["N", 0.1667, 0.8333, 0.073], ["N", 0.0, 0.0, 0.073], ["N", 0.1667, 0.3333, 0.073], ["N", 0.3333, 0.6667, 0.073], ["N", 0.3333, 0.1667, 0.073], ["N", 0.5, 0.5, 0.073], ["N", 0.6667, 0.8333, 0.073], ["N", 0.5, 0.0, 0.073], ["N", 0.6667, 0.3333, 0.073], ["N", 0.8333, 0.6667, 0.073], ["N", 0.8333, 0.1667, 0.073], ["Ga", 0.0, 0.5, 0.1171], ["Ga", 0.1667, 0.8333, 0.1171], ["Ga", 0.0, 0.0, 0.1171], ["Ga", 0.1667, 0.3333, 0.1171], ["Ga", 0.3333, 0.6667, 0.1171], ["Ga", 0.3333, 0.1667, 0.1171], ["Ga", 0.5, 0.5, 0.1171], ["Ga", 0.6667, 0.8333, 0.1171], ["Ga", 0.5, 0.0, 0.1171], ["Ga", 0.6667, 0.3333, 0.1171], ["Ga", 0.8333, 0.6667, 0.1171], ["Ga", 0.8333, 0.1667, 0.1171], ["N", 0.1667, 0.6667, 0.1315], ["N", 0.3333, 1.0, 0.1315], ["N", 0.1667, 0.1667, 0.1315], ["N", 0.3333, 0.5, 0.1315], ["N", 0.5, 0.8333, 0.1315], ["N", 0.5, 0.3333, 0.1315], ["N", 0.6667, 0.6667, 0.1315], ["N", 0.8333, 1.0, 0.1315], ["N", 0.6667, 0.1667, 0.1315], ["N", 0.8333, 0.5, 0.1315], ["N", 0.0, 0.8333, 0.1315], ["N", 1.0, 0.3333, 0.1315], ["Ga", 0.1667, 0.6667, 0.1757], ["Ga", 0.3333, 1.0, 0.1757], ["Ga", 0.1667, 0.1667, 0.1757], ["Ga", 0.3333, 0.5, 0.1757], ["Ga", 0.5, 0.8333, 0.1757], ["Ga", 0.5, 0.3333, 0.1757], ["Ga", 0.6667, 0.6667, 0.1757], ["Ga", 0.8333, 1.0, 0.1757], ["Ga", 0.6667, 0.1667, 0.1757], ["Ga", 0.8333, 0.5, 0.1757], ["Ga", 0.0, 0.8333, 0.1757], ["Ga", 1.0, 0.3333, 0.1757], ["N", 0.0, 0.5, 0.1901], ["N", 0.1667, 0.8333, 0.1901], ["N", 0.0, 0.0, 0.1901], ["N", 0.1667, 0.3333, 0.1901], ["N", 0.3333, 0.6667, 0.1901], ["N", 0.3333, 0.1667, 0.1901], ["N", 0.5, 0.5, 0.1901], ["N", 0.6667, 0.8333, 0.1901], ["N", 0.5, 0.0, 0.1901], ["N", 0.6667, 0.3333, 0.1901], ["N", 0.8333, 0.6667, 0.1901], ["N", 0.8333, 0.1667, 0.1901], ["Ga", 0.0, 0.5, 0.2342], ["Ga", 0.1667, 0.8333, 0.2342], ["Ga", 0.0, 0.0, 0.2342], ["Ga", 0.1667, 0.3333, 0.2342], ["Ga", 0.3333, 0.6667, 0.2342], ["Ga", 0.3333, 0.1667, 0.2342], ["Ga", 0.5, 0.5, 0.2342], ["Ga", 0.6667, 0.8333, 0.2342], ["Ga", 0.5, 0.0, 0.2342], ["Ga", 0.6667, 0.3333, 0.2342], ["Ga", 0.8333, 0.6667, 0.2342], ["Ga", 0.8333, 0.1667, 0.2342], ["N", 0.1667, 0.6667, 0.2486], ["N", 0.3333, 1.0, 0.2486], ["N", 0.1667, 0.1667, 0.2486], ["N", 0.3333, 0.5, 0.2486], ["N", 0.5, 0.8333, 0.2486], ["N", 0.5, 0.3333, 0.2486], ["N", 0.6667, 0.6667, 0.2486], ["N", 0.8333, 1.0, 0.2486], ["N", 0.6667, 0.1667, 0.2486], ["N", 0.8333, 0.5, 0.2486], ["N", 0.0, 0.8333, 0.2486], ["N", 1.0, 0.3333, 0.2486], ["H", 0.3333, 1.0, 0.2716], ["H", 0.1667, 0.1667, 0.2716], ["H", 0.3333, 0.5, 0.2716], ["H", 0.5, 0.8333, 0.2716], ["H", 0.6667, 0.6667, 0.2716], ["H", 0.6667, 0.1667, 0.2716], ["H", 0.8333, 0.5, 0.2716], ["H", 0.0, 0.8333, 0.2716], ["H", 1.0, 0.3333, 0.2716], ["Zr", 0.9453, 0.3265, 0.7018], ["Zr", 0.4329, 0.325, 0.7535], ["O", 0.7772, 0.1591, 0.7296], ["O", 0.4936, 0.0041, 0.7378], ["Zr", 0.9843, 0.2862, 0.9251], ["O", 0.6385, 0.8415, 0.6755], ["Zr", 0.2187, 0.6571, 0.8148], ["Zr", 0.1811, 0.1192, 0.926], ["Zr", 0.5072, 0.842, 0.763], ["O", 0.1598, 0.9547, 0.7897], ["O", 0.3402, 0.1812, 0.958], ["O", 0.7277, 0.9176, 0.8462], ["O", 0.0365, 0.9828, 0.6731], ["O", 0.3943, 0.7216, 0.7278], ["O", 0.0155, 0.9384, 0.9042], ["O", 0.293, 0.3427, 0.837], ["Zr", 0.2044, 0.6654, 0.7012], ["O", 0.5193, 0.9588, 0.846], ["O", 0.5462, 0.7051, 0.787], ["O", 0.5074, 0.988, 0.9587], ["O", 0.28, 0.0314, 0.9025], ["O", 0.3364, 0.6545, 0.6726], ["O", 0.5017, 0.0231, 0.6748], ["O", 0.7528, 0.3701, 0.7845], ["O", 0.8417, 0.6663, 0.7339], ["O", 0.4264, 0.1583, 0.7815], ["Zr", 0.9023, 0.5397, 0.7624], ["O", 0.0701, 0.0791, 0.8311], ["Zr", 0.2884, 0.1545, 0.8174], ["O", 0.2564, 0.4967, 0.795], ["O", 0.1158, 0.7132, 0.8441], ["O", 0.838, 0.5044, 0.852], ["O", 0.7002, 0.8479, 0.9595], ["Zr", 0.9083, 0.0091, 0.873], ["Zr", 0.1709, 0.3775, 0.7568], ["O", 0.5625, 0.2093, 0.9058], ["Zr", 0.4507, 0.5329, 0.8216], ["O", 0.8459, 0.8947, 0.7834], ["Zr", 0.6436, 0.0008, 0.6987], ["O", 0.6752, 0.5091, 0.911], ["O", 0.1434, 0.4653, 0.9058], ["Mg", 0.7762, 0.6376, 0.8741], ["O", 0.8084, 0.1578, 0.6732], ["Mg", 0.4679, 0.1717, 0.6941], ["O", 0.6164, 0.557, 0.8442], ["O", 0.011, 0.0047, 0.9581], ["O", 0.3234, 0.6506, 0.9593], ["Mg", 0.6458, 0.196, 0.757], ["O", 0.846, 0.6777, 0.9596], ["O", 0.9121, 0.1791, 0.8467], ["Zr", 0.4694, 0.0971, 0.8666], ["Mg", 0.4919, 0.6477, 0.6982], ["Zr", 0.0954, 0.2921, 0.8246], ["O", 0.7967, 0.0892, 0.9036], ["Zr", 0.2959, 0.9666, 0.7567], ["O", 0.5447, 0.5244, 0.6746], ["Zr", 0.6553, 0.1137, 0.9281], ["O", 0.1485, 0.7964, 0.6753], ["O", 0.3231, 0.192, 0.6723], ["O", 0.6711, 0.3455, 0.9584], ["O", 0.9971, 0.9785, 0.729], ["O", 0.2729, 0.9974, 0.8466], ["Zr", 0.716, 0.0817, 0.8272], ["O", 0.6497, 0.3363, 0.673], ["Zr", 0.8485, 0.5157, 0.9341], ["Zr", 0.9742, 0.8631, 0.8097], ["O", 0.4107, 0.6749, 0.8422], ["Zr", 0.031, 0.5395, 0.8763], ["O", 0.0324, 0.5018, 0.6738], ["O", 0.858, 0.439, 0.7223], ["O", 0.687, 0.8844, 0.7359], ["O", 0.4768, 0.4868, 0.9576], ["O", 0.0704, 0.5827, 0.784], ["Zr", 0.6782, 0.4059, 0.8258], ["O", 0.505, 0.9446, 0.902], ["O", 0.2092, 0.7417, 0.897], ["O", 0.5535, 0.4677, 0.7882], ["O", 0.7429, 0.8122, 0.8952], ["O", 0.9362, 0.8259, 0.8535], ["O", 0.8428, 0.6569, 0.7927], ["O", 0.6697, 0.2224, 0.8426], ["O", 0.2967, 0.1086, 0.7274], ["Zr", 0.3373, 0.8116, 0.9334], ["O", 0.4358, 0.675, 0.9063], ["Zr", 0.6959, 0.6788, 0.7663], ["O", 0.2518, 0.2604, 0.7814], ["Zr", 0.5136, 0.3476, 0.9303], ["O", 0.5751, 0.3068, 0.7287], ["O", 0.0988, 0.4673, 0.8419], ["Zr", 0.9996, 0.8196, 0.7036], ["O", 0.3387, 0.3293, 0.9106], ["O", 0.0593, 0.1805, 0.9005], ["O", 0.9517, 0.6618, 0.9001], ["O", 0.1427, 0.7907, 0.732], ["O", 0.6818, 0.0414, 0.783], ["Zr", 0.8377, 0.8329, 0.9363], ["Zr", 0.8732, 0.0537, 0.7532], ["O", 0.1117, 0.2862, 0.6737], ["Zr", 0.126, 0.8577, 0.8795], ["O", 0.9938, 0.2349, 0.7835], ["Zr", 0.3232, 0.4982, 0.9289], ["O", 0.3413, 0.8279, 0.7859], ["O", 0.8253, 0.1868, 0.9584], ["O", 0.8774, 0.3794, 0.9054], ["O", 0.2058, 0.8354, 0.9585], ["O", 0.573, 0.5554, 0.732], ["O", 0.4703, 0.2566, 0.8415], ["O", 0.9845, 0.4903, 0.9591], ["O", 0.0267, 0.2186, 0.7271], ["Zr", 0.5479, 0.8149, 0.8738], ["O", 0.1192, 0.4877, 0.7276], ["Zr", 0.1595, 0.1623, 0.7006], ["Zr", 0.688, 0.4985, 0.7005], ["O", 0.2999, 0.3585, 0.727], ["O", 0.151, 0.3255, 0.956], ["O", 0.8456, 0.669, 0.6752]]}, "definitions": "The barrier for holes is the channel's valence edge less the insulator's, and that for electrons is the insulator's conduction edge less the channel's. By our own rule, the glass's valence edge passes over one filled level for every 20 anions, which in oxides usually puts it 0.2 to 0.7 eV under the highest, and with nitrogen can put it further. Its conduction edge passes over up to as many empty levels that are spread over fewer than ten atoms.", "run_times": ["r²SCAN and HSE06 on the channel's crystal (4 atoms): 11 s on 16 vCPUs (Intel Xeon).", "melt, quench and vibrations of the glass with PET-MAD, 6 runs (104 atoms): 2,527 to 2,628 s each on 4 vCPUs (AMD EPYC).", "r²SCAN relaxation of the glass in the DFT code, 6 runs (104 atoms): 164 to 568 s each on 16 vCPUs (AMD EPYC).", "levels of the glass in the DFT code, once with HSE06 and twice with dielectric-dependent PBE0, 6 runs (104 atoms): 197 to 679 s each on 16 vCPUs (AMD EPYC, Intel Xeon).", "melt and quench of the insulator on the channel with PET-MAD, 10 runs (284 atoms): 580 to 3,036 s each on 16 vCPUs (AMD EPYC, Intel Xeon).", "r²SCAN relaxation of the stack in the DFT code, 10 runs (374 atoms): 377 to 968 s each on 16 vCPUs (Intel Xeon)."]}